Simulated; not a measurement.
{"material": "amorphous Si₅₅Al₄₅ oxynitride with 39% N", "family": "silicate glasses and oxynitrides", "design": {"base": "Si", "second": "Al", "second_percent": 45, "third": null, "third_percent": 0, "fourth": null, "fourth_percent": 0, "nitrogen": 39}, "nominal_atomic_percent": {"Al": 18.11, "N": 23.31, "O": 36.46, "Si": 22.13}, "method": "One cell of this glass, which learned potentials quenched from the melt and DFT then relaxed. One cell's values scatter about the glass's. Springs kept the hot anions from pairing. So fast a quench leaves more disorder than a real glass has, and the composition may really crystallise or unmix. VASP then calculated the cells in r²SCAN+rVV10 at one k-point, without spin. A cell counts as relaxed if no force is over 0.15 eV/Å. A learned potential proposes how the ions follow a strain or a field, and directions in which it slides are pinned. That can leave one cell's modulus a fifth too high. The moduli are Voigt's averages, an upper bound. Neighbours are counted within 1.32 times the cation's usual distance to its three nearest anions, and their means are over the cations. The mean bond length averages each kind of bond's median. The formation energy is from the elements' crystals and molecules, whose runs had their own cutoff and k-meshes, with no correction. The electrons' responses are plain r²SCAN's. The spectrum is of independent electrons on a finer mesh, with the empty bands raised by HSE06's shift. Tauc's line is fitted where α is 30,000 to 200,000 per cm, and no gap is given where it ends well below the cells' lowest transitions. The index is at 633 nm, from ε∞ in a finite field, with that spectrum's dispersion.", "check_against_measurements": {"summary": "Against measurements on dense films and bulk glasses of oxides and oxynitrides, this method's mean error, and its root-mean-square error in a change, were: density 1% low and 5% (45 cases); Young's modulus 18% low and 21% (29 cases); index 1% high and 3% (34 cases); dielectric constant κ 3% low and 37% (76 cases); Tauc gap 13% low and 23% (31 cases, and 1 with no value). Over amorphous materials of all sorts, they were 1% high and 2% for 50 bond lengths, and 1% high and 13% for 53 coordination numbers. No formation energy or thermal conductivity was compared.", "properties": {"density": {"bar": "met", "least_change_taken_as_resolved": "12%"}, "Young's modulus": {"bar": "missed, with an error in a change of 21% (23% among films), against a bar of 11% and 64% for predicting no change", "least_change_taken_as_resolved": "26%"}, "refractive index": {"bar": "missed, with an error in a change of 4.1% among films, against a bar of 3.5% and 19% for predicting no change", "least_change_taken_as_resolved": "7%"}, "dielectric constant κ": {"bar": "missed, with an error in a change of 37% (45% among films), against a bar of 15% and 90% for predicting no change", "least_change_taken_as_resolved": "45%"}, "Tauc gap": {"bar": "missed, with an error in a change of 23%, against a bar of 9% and 39% for predicting no change", "least_change_taken_as_resolved": "26%"}, "mean bond length": {"bar": "missed, with an error in a change of 2.7% among films, against a bar of 2% and 22% for predicting no change", "least_change_taken_as_resolved": "4%"}, "mean coordination number": {"bar": "missed, with an error in a change of 13% (15% among films), against a bar of 10% and 69% for predicting no change", "least_change_taken_as_resolved": "17%"}}}, "atoms_in_the_cell": {"Al": 18, "N": 24, "O": 37, "Si": 23}, "density_g_per_cm3": 2.999, "youngs_modulus_gpa": 188.301, "mean_coordination": 4.22, "mean_bond_length_angstrom": 1.762, "formation_energy_ev_per_atom": -2.273, "bulk_modulus_gpa": 128.7, "shear_modulus_gpa": 74.952, "failures": [], "structure_from_the_learned_potential": {"cubic_cell_side_angstrom": 10.444, "positions_angstrom": {"Al": [[1.865, 9.491, 5.684], [0.612, 1.671, 8.264], [4.202, 1.274, 10.138], [1.442, 8.004, 0.871], [7.229, 0.203, 7.985], [9.896, 8.869, 8.004], [5.515, 2.556, 7.448], [4.648, 4.296, 9.398], [4.884, 5.458, 6.246], [1.119, 5.448, 1.876], [9.949, 5.472, 4.717], [8.771, 1.097, 6.025], [7.946, 9.639, 3.19], [10.25, 0.222, 1.88], [4.451, 5.446, 3.232], [2.593, 6.65, 9.415], [1.129, 6.765, 6.877], [7.668, 6.569, 2.756]], "N": [[1.726, 8.723, 4.075], [1.013, 1.22, 2.783], [2.425, 5.84, 7.811], [6.921, 1.54, 6.622], [4.387, 8.015, 4.087], [6.145, 4.925, 10.317], [5.727, 6.578, 2.182], [1.267, 9.978, 0.819], [6.074, 1.717, 1.608], [8.667, 5.829, 10.079], [5.53, 9.85, 8.24], [6.457, 7.863, 10.183], [5.374, 1.322, 3.958], [1.804, 2.793, 7.359], [4.199, 1.494, 6.65], [3.027, 0.439, 8.897], [0.066, 4.455, 8.459], [2.195, 3.028, 4.69], [1.075, 6.312, 0.029], [8.955, 4.404, 5.909], [3.022, 1.925, 0.924], [7.284, 0.323, 9.839], [6.258, 9.53, 2.453], [3.551, 10.315, 2.676]], "O": [[0.754, 2.026, 9.932], [8.583, 0.686, 1.723], [0.523, 7.212, 2.265], [9.84, 7.246, 4.659], [4.114, 6.193, 10.134], [6.281, 5.038, 5.268], [4.941, 4.287, 7.566], [7.832, 0.261, 4.626], [5.838, 9.602, 5.62], [0.853, 8.542, 6.707], [5.132, 3.938, 2.834], [9.512, 2.125, 7.472], [8.068, 2.955, 0.263], [2.707, 5.375, 2.835], [7.24, 7.845, 3.916], [9.123, 8.53, 9.62], [4.822, 10.189, 0.391], [2.99, 7.866, 1.733], [8.385, 5.283, 3.62], [2.187, 8.382, 9.511], [1.183, 5.621, 5.538], [1.796, 0.805, 5.547], [7.365, 3.014, 3.938], [9.959, 1.763, 4.93], [1.006, 3.883, 1.181], [9.731, 9.368, 3.081], [0.517, 10.29, 8.553], [3.476, 9.3, 6.481], [0.552, 4.747, 3.493], [3.697, 5.2, 4.942], [8.722, 10.001, 7.169], [10.204, 6.966, 8.049], [5.025, 7.148, 6.613], [2.724, 3.911, 9.572], [8.386, 7.596, 1.574], [5.108, 2.501, 9.227], [7.817, 3.95, 8.332]], "Si": [[1.777, 4.282, 8.131], [1.795, 9.977, 9.575], [6.295, 0.673, 5.206], [4.091, 0.055, 7.631], [5.8, 8.079, 3.115], [7.649, 4.354, 4.808], [7.511, 1.443, 0.67], [4.753, 8.43, 5.74], [6.002, 9.557, 9.888], [5.602, 6.47, 0.374], [8.171, 7.507, 10.41], [3.119, 8.706, 3.102], [5.207, 0.389, 2.418], [9.208, 3.788, 7.472], [2.325, 0.702, 1.861], [0.974, 1.836, 4.319], [2.725, 2.157, 6.112], [2.098, 4.744, 4.356], [1.834, 2.936, 0.262], [6.009, 2.65, 3.082], [0.228, 8.098, 3.607], [7.687, 4.375, 9.933], [10.233, 5.904, 9.373]]}}, "structure_relaxed_by_dft": {"cubic_cell_side_angstrom": 10.448, "positions_angstrom": {"Al": [[1.861, 9.5, 5.689], [0.604, 1.667, 8.264], [4.206, 1.282, 10.143], [1.449, 8.005, 0.871], [7.237, 0.203, 7.991], [9.895, 8.872, 8.006], [5.518, 2.56, 7.456], [4.648, 4.3, 9.396], [4.888, 5.458, 6.245], [1.115, 5.45, 1.872], [9.955, 5.47, 4.714], [8.773, 1.094, 6.028], [7.95, 9.677, 3.178], [10.25, 0.225, 1.883], [4.448, 5.443, 3.223], [2.596, 6.652, 9.418], [1.128, 6.775, 6.875], [7.672, 6.573, 2.769]], "N": [[1.722, 8.725, 4.078], [1.008, 1.228, 2.782], [2.416, 5.842, 7.814], [6.922, 1.544, 6.631], [4.387, 8.027, 4.094], [6.144, 4.929, 10.318], [5.724, 6.577, 2.19], [1.267, 9.983, 0.821], [6.078, 1.72, 1.605], [8.666, 5.832, 10.063], [5.539, 9.853, 8.25], [6.457, 7.863, 10.192], [5.384, 1.322, 3.958], [1.81, 2.79, 7.368], [4.208, 1.489, 6.648], [3.038, 0.433, 8.899], [0.063, 4.456, 8.46], [2.198, 3.033, 4.696], [1.072, 6.318, 0.029], [8.966, 4.4, 5.912], [3.024, 1.934, 0.925], [7.289, 0.332, 9.844], [6.261, 9.531, 2.456], [3.549, 10.328, 2.681]], "O": [[0.763, 2.018, 9.93], [8.572, 0.671, 1.737], [0.531, 7.212, 2.266], [9.837, 7.244, 4.654], [4.112, 6.192, 10.138], [6.283, 5.014, 5.28], [4.928, 4.284, 7.564], [7.832, 0.264, 4.632], [5.839, 9.612, 5.631], [0.845, 8.551, 6.704], [5.14, 3.939, 2.839], [9.514, 2.128, 7.474], [8.078, 2.96, 0.273], [2.707, 5.376, 2.828], [7.243, 7.847, 3.923], [9.13, 8.529, 9.624], [4.83, 10.206, 0.394], [2.993, 7.877, 1.737], [8.387, 5.284, 3.632], [2.186, 8.384, 9.519], [1.189, 5.634, 5.529], [1.801, 0.805, 5.549], [7.38, 3.01, 3.933], [9.968, 1.746, 4.939], [0.994, 3.892, 1.166], [9.73, 9.369, 3.077], [0.522, 10.293, 8.547], [3.474, 9.302, 6.484], [0.551, 4.74, 3.49], [3.703, 5.21, 4.936], [8.724, 10.008, 7.174], [10.21, 6.974, 8.051], [5.041, 7.15, 6.608], [2.727, 3.917, 9.576], [8.397, 7.571, 1.573], [5.109, 2.503, 9.233], [7.813, 3.932, 8.342]], "Si": [[1.777, 4.285, 8.133], [1.799, 9.984, 9.577], [6.292, 0.68, 5.215], [4.103, 0.051, 7.634], [5.805, 8.085, 3.124], [7.658, 4.346, 4.815], [7.511, 1.448, 0.67], [4.759, 8.439, 5.743], [6.012, 9.562, 9.902], [5.6, 6.467, 0.383], [8.172, 7.504, 10.412], [3.118, 8.718, 3.107], [5.21, 0.387, 2.411], [9.21, 3.79, 7.482], [2.328, 0.715, 1.866], [0.977, 1.844, 4.32], [2.729, 2.158, 6.119], [2.1, 4.746, 4.349], [1.833, 2.94, 0.261], [6.016, 2.646, 3.081], [0.223, 8.099, 3.605], [7.688, 4.377, 9.94], [10.237, 5.911, 9.378]]}}, "run_times": ["melt and quench on the learned potential PET-MAD-S 1.6 (with VASP's single points, to correct its pressure), 6 runs (97 to 102 atoms): 5,670 to 10,166 s each on 4 vCPUs (AMD EPYC).", "r²SCAN+rVV10 relaxation in VASP, 6 runs (97 to 102 atoms): 201 to 399 s each on 16 vCPUs (AMD EPYC, Intel Xeon).", "r²SCAN response to a field in VASP, 4 runs (97 to 102 atoms): 552 to 905 s each on 16 vCPUs (AMD EPYC, Intel Xeon).", "r²SCAN+rVV10 force constants in VASP, 4 runs (97 to 102 atoms): 306 to 610 s each on 16 vCPUs (AMD EPYC, Intel Xeon).", "r²SCAN+rVV10 elastic constants in VASP, 6 runs (97 to 102 atoms): 449 to 1,187 s each on 16 vCPUs (AMD EPYC, Intel Xeon).", "HSE06 levels in VASP, 4 runs (97 to 102 atoms): 98 to 131 s each on 16 vCPUs (AMD EPYC).", "r²SCAN optical spectrum in VASP, 4 runs (97 to 102 atoms): 373 to 731 s each on 16 vCPUs (AMD EPYC)."]}